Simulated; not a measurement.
{"formula": "ZrPt3", "space_group": "P6_3/mmc", "property": "Seebeck coefficient against doping and temperature", "of": {"carriers": "holes"}, "method": {"name": "Boltzmann equation at a constant relaxation time, on HSE06's bands with spin–orbit coupling, as our own script fitted them to its levels and r²SCAN's", "program": "The DFT code and BoltzTraP2 26.3.1", "known_error": "In our tests on five undoped semimetals at 300 K, it had the wrong sign in two, and missed the measured coefficients by 8 to 79 μV/K, while it gave another, Fe₂VAl, a false gap of about 1 eV. In later tests with the DFT code on ScAs and WSi₂, whose bands overlap by over 1 eV, it had the right signs, and missed their small coefficients by up to 7 μV/K. Our only test on a doped crystal whose bands overlap by over 0.1 eV in r²SCAN was Cu₃SbSe₄, which is really a semiconductor, and there it missed measured coefficients by up to 370 μV/K."}, "notes": ["Each mass is that of one parabolic band with as many holes and the same conductivity or Seebeck coefficient. Those are of the holes alone, and count the undoped crystal's own among them.", "The values without an axis are for grains of all orientations side by side.", "While one sign of carrier conducts, the coefficient depends on how the relaxation time changes with energy, and not on its length. The second set of values has scattering in proportion to the density of states, which in doped crystals missed measurements by more, nearly always falling short, and sometimes had the wrong sign. Among undoped semimetals it had the measured sign in CoSi, NbP, NbAs, TaAs and ScAs, but on r²SCAN's bands not in Fe₂VAl.", "Doping only moves the Fermi level in the static crystal's bands, which is crude at 10²¹ per cm³. Phonon drag and polarons are left out, and whether the crystal can be so doped or so heated isn't calculated."], "caution": "Some of these results are doubtful; see the notes after them.", "structure": {"cell": {"a": 5.688, "c": 9.296}, "sites": [["Zr", "2a", 0, 0, 0], ["Zr", "2c", "1/3", "2/3", 0.25], ["Pt", "6g", 0.5, 0, 0], ["Pt", "6h", 0.8298, 0.6596, 0.25]], "relaxed_in": "r²SCAN", "starting_structure": "a calculated one from the Materials Project"}, "values": {"net_doping_per_cm3": [1e+18, 1e+19, 1e+20, 1e+21], "seebeck_coefficient_microvolt_per_K": {"300 K": [-2, -2, -1, 5], "600 K": [-1, -1, 0, 12], "900 K": [2, 3, 4, 23]}, "seebeck_coefficient_with_scattering_by_density_of_states_microvolt_per_K": {"300 K": [14, 14, 15, -7], "600 K": [35, 35, 37, -5], "900 K": [46, 46, 46, 0]}, "seebeck_coefficient_by_axis_microvolt_per_K": {"a": {"300 K": [8, 8, 9, 10], "600 K": [19, 19, 19, 21], "900 K": [30, 31, 31, 36]}, "c": {"300 K": [-12, -12, -12, -3], "600 K": [-21, -21, -21, -5], "900 K": [-27, -27, -27, -2]}}, "conductivity_over_relaxation_time_1e18_per_ohm_m_s": {"300 K": [83, 83, 83, 95], "600 K": [84, 84, 84, 93], "900 K": [85, 85, 85, 94]}, "conductivity_over_relaxation_time_by_axis_1e18_per_ohm_m_s": {"a": {"300 K": [62, 62, 64, 96], "600 K": [64, 64, 65, 92], "900 K": [66, 66, 68, 90]}, "c": {"300 K": [120, 120, 120, 94], "600 K": [120, 120, 120, 95], "900 K": [120, 120, 120, 100]}}, "undoped_seebeck_coefficient_microvolt_per_K": {"300 K": -2, "600 K": -1, "900 K": 2}, "undoped_seebeck_coefficient_with_scattering_by_density_of_states_microvolt_per_K": {"300 K": 14, "600 K": 35, "900 K": 46}, "undoped_seebeck_coefficient_by_axis_microvolt_per_K": {"a": {"300 K": 8, "600 K": 19, "900 K": 30}, "c": {"300 K": -12, "600 K": -21, "900 K": -27}}, "undoped_conductivity_over_relaxation_time_1e18_per_ohm_m_s": {"300 K": 83, "600 K": 84, "900 K": 85}, "undoped_conductivity_over_relaxation_time_by_axis_1e18_per_ohm_m_s": {"a": {"300 K": 62, "600 K": 64, "900 K": 66}, "c": {"300 K": 120, "600 K": 120, "900 K": 120}}, "undoped_carriers_of_each_sign_per_cm3": {"300 K": 4.7e+20, "600 K": 4.9e+20, "900 K": 5.3e+20}, "fermi_level_below_the_valence_band_top_eV": {"300 K": [0.48, 0.48, 0.5, 0.75], "600 K": [0.49, 0.49, 0.51, 0.73], "900 K": [0.5, 0.5, 0.52, 0.71]}, "conductivity_mass_in_electron_masses": {"300 K": [0.24, 0.24, 0.24, 0.3], "600 K": [0.24, 0.24, 0.25, 0.32], "900 K": [0.25, 0.25, 0.26, 0.34]}, "seebeck_mass_in_electron_masses": {"300 K": [0.39, 0.39, 0.39, 0.21], "600 K": [0.39, 0.39, 0.39, 0.3], "900 K": [0.4, 0.4, 0.4, 0.44]}, "highest_power_factor_over_relaxation_time_1e10_W_per_m_K2_s": {"300 K": 0.47, "600 K": 1.4, "900 K": 4.9}, "doping_at_that_power_factor_per_cm3": {"300 K": 9e+20, "600 K": 1e+21, "900 K": 1e+21}, "seebeck_coefficient_at_that_power_factor_microvolt_per_K": {"300 K": 7, "600 K": 12, "900 K": 23}, "overlap_of_these_bands_eV": 0.69}, "ground_state": {"method": "r²SCAN", "program": "dft", "energy_above_hull_meV_per_atom": 0, "magnetic_order": "none"}, "notes_on_the_results": {"notes": ["The bands are r²SCAN's, corrected by a fit to HSE06's own levels at 48 k-points. Near the edges the fit misses a point that is left out of it by about 11 meV, on average.", "The bands have an overlap of 0.69 eV, against an overlap of 0.67 eV in r²SCAN with spin–orbit coupling. A narrow gap or an overlap can change much with the method, and these results with it. HSE06 was made self-consistent on a thin k-mesh, which can widen a narrow gap by about 0.05 eV.", "Within 0.3 eV of their top, the valence bands have maxima at a point near k = (0, 0, 0.17) (2 valleys), at Γ (one valley, 0.11 eV lower) and at a point near k = (0, 0, 0.1) (2 valleys, 0.17 eV lower). Here k is in the reciprocal axes of the conventional cell. Near the valence band's top the fit misses one of HSE06's own levels by 32 meV, so a valley there may be only the fit's, and the holes' masses and coefficients may be well off. Valleys with a barrier of under 15 meV between them count as one.", "BoltzTraP2 interpolated the bands from 606 k-points that symmetry leaves distinct, and misses further points in and around the overlap by about 2 meV.", "If the real crystal has a gap, even HSE06 may leave it too narrow or closed, since the structure was relaxed without one, which can move the bonds that set it.", "The undoped crystal's own electrons and holes change the coefficient by 10 μV/K or more up to 10²⁰ per cm³ at 300 K, up to 10²⁰ at 600 K and up to 10²¹ at 900 K, and the second set's often at heavier doping and lower temperature too. Those values, of which some even have their sign reversed, hang on the overlap, and on giving electrons and holes the same relaxation time.", "The undoped values hang on the overlap, and the coefficient above all on the assumption that electrons and holes have the same relaxation time. At 300 and 600 K the two sets disagree even in its sign, so the bands alone don't settle it.", "The highest power factor is sought among the dopings of 10¹⁷ to 10²¹ per cm³ that give the coefficient the carriers' own sign, and leave the Fermi level within 0.5 eV of the overlap. At 600 and 900 K it is still rising at one of those limits. At 300, 600 and 900 K its coefficient is under 100 μV/K in size, so the carriers' own conduction of heat would leave a poor thermoelectric."]}, "run_times": {"this_property": ["r²SCAN+SOC single point with band energies, 17 runs (16 atoms, 320 k-points): from 30 s (bands at 6 k-points) to 67 s (bands at 48 k-points) on 16 vCPUs (AMD EPYC), summing to 16 min.", "Gaussian-process model of a hybrid's correction to the bands, 4 runs: 2 s each on 4 vCPUs (AMD EPYC), summing to 8 s.", "HSE06+SOC single point with band energies, 7 runs (16 atoms, 18 k-points, bands at 6 k-points, light settings): 1.7 to 2.0 min each on 32 vCPUs (AMD EPYC), summing to 13 min.", "BoltzTraP2, band interpolation and Boltzmann transport (16 atoms, 21 bands, 606 irreducible k-points): 21 s on 4 vCPUs (AMD EPYC).", "BoltzTraP2, band interpolation and search for valleys (16 atoms, 21 bands, 606 irreducible k-points): 12 s on 4 vCPUs (AMD EPYC).", "Together these used 11 vCPU-hours."]}}